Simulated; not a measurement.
{"formula": "Y3ZnC3", "space_group": "Pmma", "property": "one free layer's structure and bands, and the energy to peel it off the crystal", "method": {"name": "r²SCAN+rVV10", "program": "dft", "known_error": "Layers with moments or a Hubbard U are all but untested against measurement, and in our tests of r²SCAN+rVV10 on others its exfoliation energies lay within the wide scatter of measurements for three crystals and 35% under the one measurement for a fourth, and of gapless layers only graphene has been compared, whose work function it put 0.3 eV too low."}, "notes": ["The layer's values leave out spin–orbit coupling.", "r²SCAN can give a metal moments that the real one lacks, so the layer's may be false, and so may the bands that it has with them.", "The layer was relaxed with about 14 Å of vacuum between its images, keeping its symmetry, and wasn't tested for distortions or unstable vibrations. Its cell is converged to about 0.3% by its stress, with any steps made between relaxations in fixed cells.", "The space group and the ground state are the bulk crystal's, as are the sizes of the errors in the later notes, though their warnings about the method hold for the layer too."], "caution": "Some of these results are doubtful; see the notes after them.", "values": {"exfoliation_energy_meV_per_Å2": 226.3, "exfoliation_energy_meV_per_atom": 404, "layer_band_gap_eV": 0.0, "layer_states_at_fermi_level_per_eV_per_atom": 0.46, "layer_work_function_eV": 4.73, "layer_magnetic_order": "ferromagnetic", "layer_net_moment_μB_per_formula_unit": 0.8, "layer_thickness_between_outermost_nuclei_Å": 9.93, "layer_strain_when_freed_percent": {"least": -0.8, "greatest": 0.5}, "layer_spacing_in_the_crystal_Å": 9.93, "shortest_contact_between_layers_Å": 3.24}, "structure": {"free_layer": {"layer_group_in_its_standard_setting": "pmma", "cell": {"a": 3.529, "b": 7.053, "gamma": 90.0}, "columns": ["element", "x", "y", "height_Å"], "atoms": [["Y", 0.5, 0.0144, -2.963], ["Y", 0.5, 0.4856, -2.963], ["Y", 0.0, 0.25, -0.34], ["Y", 0.0, 0.75, 0.34], ["Y", 0.5, 0.5144, 2.963], ["Y", 0.5, 0.9856, 2.963], ["Zn", 0.0, 0.25, -4.967], ["Zn", 0.0, 0.75, 4.967], ["C", 0.0, 0.25, -2.91], ["C", 0.5, 0.5054, -0.66], ["C", 0.5, 0.9946, -0.66], ["C", 0.5, 0.0054, 0.66], ["C", 0.5, 0.4946, 0.66], ["C", 0.0, 0.75, 2.91]], "relaxed_in": "r²SCAN+rVV10"}, "bulk_crystal": {"cell": {"a": 7.017, "b": 3.558, "c": 9.926}, "sites": [["Y", "2e", 0.25, 0, 0.0451], ["Y", "4j", 0.0101, 0.5, 0.303], ["Zn", "2e", 0.25, 0, 0.4959], ["C", "2e", 0.25, 0, 0.2895], ["C", "4j", 0.0084, 0.5, 0.934]], "relaxed_in": "r²SCAN+rVV10", "starting_structure": "a calculated one, made by putting other elements into a structure from the Materials Project or the Crystallography Open Database and relaxing it with the learned potential PET-OMat"}}, "ground_state": {"method": "r²SCAN+rVV10", "program": "dft", "energy_above_hull_meV_per_atom": 28, "magnetic_order": "none"}, "notes_on_the_results": {"notes": ["Unlike the crystal, the free layer has moments, from a start with parallel spins, which alone was tried.", "The shortest contact between the crystal's layers is Y–Zn, which may be partly a chemical bond, unlike those in the van der Waals crystals of our tests."]}, "run_times": {"this_property": ["r²SCAN+rVV10 single point, 10 runs (14 atoms): from 14 s (128 k-points, cell with vacuum) to 36 s (128 k-points, spin-polarised, cell with vacuum) on 16 vCPUs (AMD EPYC), summing to 3.9 min.", "r²SCAN+rVV10 relaxation in a fixed cell, 4 runs (14 atoms, 128 k-points, spin-polarised, cell with vacuum): from 44 s (5 steps) to 54 s (6 steps) on 16 vCPUs (AMD EPYC), summing to 3.2 min.", "r²SCAN+rVV10 single point with band energies (14 atoms, 128 k-points, bands at 105 k-points, spin-polarised, cell with vacuum): 61 s on 16 vCPUs (AMD EPYC).", "Together these used 2.2 vCPU-hours."]}}